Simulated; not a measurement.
{"formula": "BaPd3Rh4O12", "space_group": "Im-3", "property": "magnetocrystalline anisotropy and orbital moments", "method": {"name": "r²SCAN with spin–orbit coupling, by second variation with a local stand-in for r²SCAN's exchange–correlation kernel in the spins' response", "program": "dft", "known_error": "On 20 ferromagnetic metals in our tests, given their measured structures and orders, it had the measured easy direction for 15 and the anisotropy constant within a factor of two for 10, but another order can reverse its sign."}, "notes": ["These values belong to the calculated collinear order, which may well not be the real one, and another order would have others.", "The finest k-mesh has 216 points, with 126 empty bands and a smearing of 0.1 eV.", "By its cubic symmetry the crystal has no anisotropy of second order.", "The remaining notes are on the crystal's structure and ground state.", "Without a U, r²SCAN can turn an insulating oxide or halide with moments into a metal.", "r²SCAN can give a metal moments that are too large, or that the real one lacks, and can choose the wrong order."], "structure": {"cell": {"a": 7.6}, "sites": [["Ba", "2a", 0, 0, 0], ["Pd", "6b", 0, 0.5, 0.5], ["Rh", "8c", 0.25, 0.25, 0.25], ["O", "24g", 0, 0.1812, 0.3115]], "relaxed_in": "r²SCAN", "starting_structure": "a calculated one from the Alexandria database"}, "values": {"anisotropy_constant_MJ_per_m3": null}, "ground_state": {"method": "r²SCAN", "program": "dft", "energy_above_hull_meV_per_atom": 60, "magnetic_order": "ferromagnetic"}, "notes_on_the_results": {"notes": ["None of the figures below is given as a value, since it is an oxide or a halide that comes out as a metal, which is often false and then spoils the anisotropy.", "Spin–orbit coupling is added to the collinear state by second variation. In r²SCAN the spin moments within atomic spheres are Pd 0.14, Rh 0.15, O 0.08 μB. The net spin moment gives μ₀M = 0.11 T.", "Orbital moments within atomic spheres, in second variation, with the spins along a, and positive where parallel to the atom's spin: Pd 0.024; Rh 0.022; O 0.003 μB."]}, "run_times": {"this_property": ["r²SCAN single point with force-theorem magnetic anisotropy (20 atoms, 6×6×6 k-mesh, spin-polarised): 39 s on 16 vCPUs (Intel Xeon)."]}}